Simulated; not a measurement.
{"formula": "SrAlSiH", "space_group": "P3m1", "property": "surface energy and band edges", "of": {"face": "(0 1 -1 1)", "terminations": ["half a plane of H, with Al at 1.92 Å beneath it as cut", "half a plane of H, with Si at 0.32 Å beneath it as cut"]}, "method": {"name": "r²SCAN on a slab", "program": "dft"}, "notes": ["The cut leaves half of one plane on each side, and a face that ends in a whole plane can have very different values.", "The cut breaks 5.8 Sr–H (2.50 Å), 3.8 Al–Si (2.48 Å), 3.8 Sr–Si (3.30 Å) and 1.9 Al–H (1.74 Å) bonds per nm², besides 3.8 Sr–Al (3.34 Å) contacts, for the two new faces together.", "The slab's two sides differ, so its energy and stress are their means, and any pair of numbers is in the order of the terminations.", "The slab is bare and stoichiometric. A learned potential (PET-OMat) chose its cut."], "caution": "Some of these results are doubtful; see the notes after them.", "structure": {"cell": {"a": 4.217, "c": 4.973}, "sites": [["Sr", "1a", 0, 0, 0], ["Al", "1b", "1/3", "2/3", 0.459], ["Si", "1c", "2/3", "1/3", 0.5534], ["H", "1b", "1/3", "2/3", 0.1099]], "relaxed_in": "r²SCAN", "starting_structure": "a calculated one from the Materials Project", "slab": {"atoms": 56, "thickness_A": 20.6, "surface_cell": {"a": 4.22, "b": 12.34, "gamma": 90.0}}}, "values": {"mean_surface_energy_J_per_m2": null, "ionisation_energy_eV": null, "electron_affinity_eV": null}, "ground_state": {"method": "r²SCAN", "program": "dft", "energy_above_hull_meV_per_atom": 0, "magnetic_order": "none"}, "notes_on_the_results": {"notes": ["As cut, the slab has an electric field inside, from a polar cut or from charge that passes between its sides, and it wasn't relaxed. Another termination of this face needn't have one. Such a field tilts a slab's levels, and makes its energy depend on its thickness. So its figures are unreliable, and none is given as a value.", "The remaining notes are on the crystal's structure and ground state.", "At its size, the gap in r²SCAN is typically 20 to 40% too narrow, by our tests, and can be under half the real one."], "on_the_method": {"known_error": "None applies, since it gives no value."}}, "run_times": {"this_property": ["The learned potential PET-OMat, first guess at the structure, which DFT may not use (4 atoms): 10 s on 4 vCPUs (Intel Xeon).", "The learned potential PET-OMat, screening and relaxations of candidate slabs, 5 runs (at most 128 atoms): from 22 s (1 face) to 2.4 min (14 faces) on 16 vCPUs (AMD EPYC), summing to 4.5 min.", "r²SCAN single point, 17 runs: from 5 s (4 atoms, 384 k-points) to 2.1 min (4 atoms, 3,887 k-points) on 4 vCPUs, summing to 12 min.", "r²SCAN single point, 15 runs: from 14 s (24 atoms, 42 k-points, cell with vacuum) to 4.2 min (56 atoms, 65 k-points, cell with vacuum) on 16 vCPUs, summing to 16 min.", "r²SCAN relaxation in a fixed cell, 7 runs (cell with vacuum): from 17 s (16 atoms, 30 k-points, 4 steps) to 81 s (28 atoms, 81 k-points, 5 steps) on 16 vCPUs, summing to 4.5 min.", "r²SCAN single point with band energies, 2 runs (cell with vacuum): 53 s (24 atoms, 42 k-points, bands at 33 k-points) and 1.7 min (40 atoms, 24 k-points, bands at 29 k-points) on 16 vCPUs (Intel Xeon).", "r²SCAN single point with band energies, 2 runs (4 atoms, bands at 1 k-point): 7 s (288 k-points) and 10 s (243 k-points) on 4 vCPUs (Intel Xeon).", "HSE06 single point with band energies (4 atoms, 243 k-points, bands at 2 k-points): 10 s on 16 vCPUs (AMD EPYC).", "HSE06 single point, 3 runs (cell with vacuum): from 42 s (16 atoms, 16 k-points) to 53 s (20 atoms, 25 k-points) on 16 vCPUs (Intel Xeon), summing to 2.3 min.", "Together these used 8.8 vCPU-hours.", "These runs were for 7 cuts of its faces together."]}}